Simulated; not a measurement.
{"formula": "CaTi2S4", "space_group": "C2/m", "property": "relaxed structure and formation energy", "method": {"name": "r²SCAN", "program": "dft", "known_error": "On compounds other than oxides and halides in our tests, it missed measured formation enthalpies by 0.06 eV per atom and volumes by 1.6% on average. Its competing phases and elements may have used any of our builds. Put on one zero, their energies agreed within 0.13 meV per atom in nine of ten, but about one magnetic run in fifty ended in another state."}, "notes": ["A learned potential took the relaxation's first steps, and DFT finished it. No distortion of lower symmetry was looked for, except any that an order of spins or orbitals brings, so the crystal may be unstable against one.", "The hull is built from a list of measured and predicted phases of these elements, in the same method. Most of those were relaxed by a learned potential and then loosely by DFT, which in a few left the potential's cell as it was.", "In our tests the cohesive energies of 22 transition metals missed by 0.4 eV per atom on average, and a compound carries its elements' errors in proportion.", "The states at the Fermi level are averaged over about 0.1 eV.", "A label such as S1 counts that element's sites, in the structure's order.", "The formation energy is relative to fcc Ca, ω-Ti (lower in r²SCAN than its usual form) and orthorhombic S₈.", "Without a U, r²SCAN can turn an insulating sulfide or selenide with moments into a metal, as r²SCAN did GaV₄S₈ in our tests, though most such metals had no gap in HSE06 either.", "r²SCAN can give a metal moments that are too large, or that the real one lacks, and can choose the wrong order."], "caution": "Some of these results are doubtful; see the notes after them.", "structure": {"cell": {"a": 14.177, "b": 3.594, "c": 6.061, "beta": 111.67}, "sites": [["Ca", "2a", 0, 0, 0], ["Ti", "4i", 0.2578, 0, 0.2872], ["S", "4i", 0.1344, 0, 0.4808], ["S", "4i", 0.3487, 0, -0.0038]], "relaxed_in": "r²SCAN", "before_relaxation": {"source": "a calculated one from the Materials Project", "space_group": "C2/m", "cell": {"a": 14.584, "b": 3.546, "c": 5.979, "beta": 112.57}, "sites": [["Ca", "2a", 0, 0, 0], ["Ti", "4i", 0.2538, 0, 0.2697], ["S", "4i", 0.1398, 0, 0.4815], ["S", "4i", 0.3546, 0, 0.0128]]}}, "values": {"formation_energy_eV_per_atom": -1.818, "energy_above_hull_meV_per_atom": 56, "cohesive_energy_eV_per_atom": 5.14, "band_gap_eV": 0.0, "states_at_fermi_level_per_eV_per_atom": 0.23, "unenhanced_sommerfeld_coefficient_mJ_per_K2_per_mol_of_atoms": 0.54, "density_g_per_cm3": 3.06, "volume_Å3_per_atom": 20.5, "magnetic_order": "ferromagnetic", "kind_of_order_is_decided_in_this_method": false, "net_moment_μB_per_formula_unit": 2.0, "dimensions_of_bonding": 3, "is_polar": false, "nearest_neighbours_Å": {"Ti–S": 2.44, "Ca–S": 2.79}, "neighbours": {"Ca": "6 S (4 at 2.79 and 2 at 2.83 Å) [CaS₆ octahedron, angles 77 to 103°]", "Ti": "6 S (3 at 2.44, 1 at 2.54 and 2 at 2.56 Å) and 2 Ti at 3.22 Å [TiS₆ octahedron, angles 82 to 97°]", "S1": "3 Ti at 2.44 Å and 1 Ca at 2.83 Å", "S2": "3 Ti (1 at 2.54 and 2 at 2.56 Å) and 2 Ca at 2.79 Å"}, "shortest_distances_of_other_pairs_Å": {"Ca–Ti": 3.42, "Ca–Ca": 3.59}, "lowest_mixture_of_other_formulas": [{"formula": "Ti2S3", "space_group": "Cc", "share_of_atoms": 0.714, "formation_energy_eV_per_atom": -1.641, "structure_is_by_analogy": true}, {"formula": "CaS", "space_group": "Fm-3m", "share_of_atoms": 0.286, "formation_energy_eV_per_atom": -2.461, "structure_is_from": "the Materials Project"}], "energy_above_that_mixture_meV_per_atom": 56}, "notes_on_the_results": {"notes": ["Through its 6 S, Ca shares faces with 2 Ti, edges with 2 Ca, and corners with 12 Ti. Through its 6 S, Ti shares a face with 1 Ca, edges with 6 Ti, and corners with 6 Ca.", "Another structure of this formula, one from the Materials Project in space group P2/m, lies 1 meV per atom below the crystal, which counts as a tie, and has nearly the same volume.", "The magnetic order is undecided, since the lowest states are too close to rank with confidence.", "It has no gap, as the valence and conduction bands overlap, by at least 0.33 eV."]}, "run_times": {"relaxation_and_ground_state": ["The learned potential PET-MAD, first guess at the structure, which DFT may not use (7 atoms): 9 s on 4 vCPUs (Intel Xeon).", "r²SCAN single point, 2 runs (7 atoms): 12 s (60 k-points, spin-polarised) and 14 s (405 k-points, light settings) on 4 vCPUs (Intel Xeon).", "r²SCAN single point, 23 runs (spin-polarised): from 4 s (7 atoms, 400 k-points, light settings) to 50 s (28 atoms, 192 k-points) on 16 vCPUs, summing to 4.5 min.", "r²SCAN relaxation, 3 runs (spin-polarised): from 10 s (14 atoms, 144 k-points, 5 steps) to 4.0 min (28 atoms, 80 k-points, 6 steps) on 16 vCPUs, summing to 4.4 min.", "r²SCAN single point with band energies, 3 runs (7 atoms, 768 k-points, spin-polarised): from 8 s (bands at 19 k-points) to 14 s (bands at 414 k-points) on 16 vCPUs (AMD EPYC), summing to 35 s.", "Together these used 2.6 vCPU-hours."]}}